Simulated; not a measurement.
{"formula": "Sc5N4", "space_group": "R-3m", "property": "orbital make-up of the electronic states", "method": {"name": "r²SCAN, with Löwdin's projections of the states", "program": "our DFT code", "known_error": "In our tests on 61 crystals, our DFT code and VASP agreed within 0.05 eV on a centre and 1 point on a share nine times in ten, but another choice of orbitals often changes a share by 10 to 60% of itself, and typically moves a centre by 0.1 eV, or by 0.3 for an early metal's d and 0.7 for a metal's p."}, "notes": ["Our DFT code projects the states on free atoms' orbitals, made orthogonal by Löwdin's method, and our own script averages over energy, so counts and shares are approximate.", "A shell's centre is the mean energy of the middle 80% of its filled states, over all its element's atoms, and its marks are the means around their 10% and 90% points. Its count includes its share of the bonds, so a formally empty shell has one too.", "What a shell has below the lowest energy that is counted, as in the 2s bands of N, O and F, is left out, so its count can be short.", "Energies are from the Fermi level, and states are counted down to −12 eV. A shell may have gaps between its marks, so its centre is a mean and needn't be a level. Weight in a distant band can pull a mark far out, and the centre too.", "Densities of states are of both spins, and are converged to about 5%, except beside narrow peaks and in dips. Those at the Fermi level are averaged over about 0.1 eV, so beside a steep edge they take in its tail.", "The rest of the states lies in shells that aren't named, such as most elements' outer s, or in no orbital, as between the atoms. Most metals' empty p shells aren't projected on, so their neighbours' counts and shares take in part of that weight.", "The d shell of Sc is wide enough to take in part of the neighbours' states, so its weight in the filled states and at the Fermi level can be too high."], "values": {"filled_shells": {"Sc 3d": {"electrons_per_atom": 1.5, "centre_eV": -3.46, "lower_mark_eV": -5.4, "upper_mark_eV": -0.6}, "N 2p": {"electrons_per_atom": 4.2, "centre_eV": -4.17, "lower_mark_eV": -5.5, "upper_mark_eV": -3.1}}, "states_at_the_fermi_level_per_eV_per_atom": 0.28, "mean_states_per_eV_per_atom_in_ranges_from_the_fermi_level": {"−1.5 to 0 eV": 0.16, "−0.3 to 0 eV": 0.16, "0 to 0.3 eV": 0.52, "0 to 1.5 eV": 0.47}, "shares_at_the_fermi_level_percent": {"Sc 3d": 90, "N 2p": 6, "the rest": 5}, "states_at_the_fermi_level_per_eV_per_atom_of_its_element": {"Sc 3d": 0.45, "N 2p": 0.037}}, "structure": {"cell": {"a": 3.203, "c": 39.28}, "sites": [["Sc", "3a", 0, 0, 0], ["Sc", "6c", 0, 0, 0.2045], ["Sc", "6c", 0, 0, 0.3976], ["N", "6c", 0, 0, 0.1008], ["N", "6c", 0, 0, 0.2999]], "relaxed_in": "r²SCAN", "starting_structure": "a calculated one, made by putting other elements into a structure from the Materials Project or the Crystallography Open Database and relaxing it with the learned potential PET-OMat"}, "ground_state": {"method": "r²SCAN", "program": "our DFT code", "energy_above_hull_meV_per_atom": 16, "magnetic_order": "none"}, "notes_on_the_results": {"notes": ["Within 1.5 eV of the Fermi level the density of states, per eV and atom and averaged over about 0.1 eV, is highest (0.69) at +1.40 eV. Within 1.5 eV of the Fermi level it is lowest (0.097) at −0.60 eV."]}, "run_times": {"this_property": ["Our DFT code, r²SCAN single point with density of states (9 atoms, 13×13×13 k-mesh, 24×24×24 k-mesh for the density of states): 32 s on 16 vCPUs (AMD EPYC)."]}}